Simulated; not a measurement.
{"material": "amorphous CaO on Ge₇Sn", "family": "amorphous insulators on silicon, germanium and other cubic channels", "design": {"channel": "Ge7Sn", "host": "Ca", "guest": null, "share": 0.5, "nitrogen": 0}, "what": "one periodic stack of amorphous CaO and Ge₇Sn(001), with two interfaces", "formula": "Ca71Sn12Ge76O87", "method": "A stack is periodic, with two abrupt interfaces on Ge₇Sn(001), and has no native oxide, interlayer, hydrogen or fixed charge. The insulator has just enough extra anions to take the electrons of the faces' cut bonds. The channel is an unstrained, ordered cell of eight atoms, and not a random alloy. The insulator was melted and quenched between the faces by the learned potential PET-MAD, with every mass set to 25 u, under restraints that keep the channel whole, its back bonds free of anions, the anions apart and the film unpolarised. Then r²SCAN relaxed it for up to about eight steps at one k-point, with the channel's inner planes held, and lined up the two sides by the potentials at their atoms. The insulator's edges are medians over 6 cells of the glass alone, which PET-MAD quenched and r²SCAN relaxed. They are from PBE0 with 1/ε∞ of exact exchange, in one snapshot of PET-MAD's zero-point and 300 K vibrations. The channel's edges are HSE06's at r²SCAN's lattice, with the valence edge raised as spin–orbit coupling raises r²SCAN's. The code is our DFT code, but for the channel's lattice and spin–orbit shift and the glass's ε∞, which are VASP's.", "check_against_measurements": {"summary": "This method failed its check, against internal photoemission from one group on 12 channels and photoemission from seven groups on silicon. Between channels, a change in the insulator's conduction edge over the channel's valence edge was 0.68 eV off (root mean square), where 0.5 was allowed and predicting no change gives 0.70. A change of insulator was 0.69 eV off for electrons, against 0.64, and 0.87 for holes, against 0.92. Without silica, both were about twice as far off as predicting no change. Against internal photoemission, the conduction edges of insulators other than silica lay 0.5 eV too low on silicon, on average, and 0.5 eV too high on germanium. Barriers for holes were 0.7 eV too high on average, and Al₂O₃'s and HfO₂'s on silicon 0.9 to 2.3 eV too high. Nine of the alloy channels weren't compared, SiGe among them. The channel's gap, which the barrier for electrons subtracts, is unchecked, as are the density, the permittivity and the bonds.", "properties": {}}, "caveats": ["The potential feels no long-range field, and it sets where the ions near the interface end up, and so the interface's dipole. Melting eight pairs again in r²SCAN moved their mean barriers by up to 0.7 eV, and the standard errors leave that out.", "A stack has a gap if r²SCAN gives it over 0.3 eV at its one k-point. The others are averaged in, and the mean is unsound if they are the majority.", "By our own rule, a cell is partly crystallised if its cations' strongest Bragg peak is over half a perfect crystal's. Glassy ones have 0.15 to 0.4 of it, and some lie between.", "The hybrid's gaps of these glasses can miss those of real films by about 2 eV either way. Silica's is 9.9 eV against a measured 8.9 (Afanas'ev and Stesmans, 2000)."], "caution": "Some of these results are doubtful; see the notes after them.", "this_stack": {"electron_barrier_ev": 2.684, "hole_barrier_ev": 2.065, "r2scan_gap_at_one_k_point_ev": 0.342}, "mean_of_all_stacks": {"electron_barrier_ev": 2.473, "hole_barrier_ev": 2.276, "percent_with_a_gap": 80.0}, "partly_crystallised": false, "strongest_bragg_peak_of_the_cations": 0.302, "mean_atom_of_the_channel_faces": {"bonds_to_insulator_anions": 2.062, "bonds_to_insulator_cations": 0.0, "bonds_along_the_face": 0.0, "share_with_under_four_bonds": 0.0}, "largest_force_left_ev_angstrom": 0.088, "quench_ps": 13.8, "structure_from_learned_potential": {"lattice_angstrom": [[11.592, 0.0, 0.0], [0.0, 11.592, 0.0], [0.0, 0.0, 36.797]], "sites_fractional": [["Ge", 0.0038, 0.9866, 0.3968], ["Ge", 0.2763, 0.2862, 0.4035], ["Ge", 0.0372, 0.5136, 0.4032], ["Ge", 0.2411, 0.7203, 0.4011], ["Ge", 0.526, 0.0207, 0.4005], ["Ge", 0.7467, 0.2294, 0.4113], ["Ge", 0.5043, 0.4819, 0.3984], ["Ge", 0.7838, 0.7832, 0.3957], ["Ge", 0.1388, 0.383, 0.3586], ["Sn", 0.3688, 0.1253, 0.3609], ["Ge", 0.1286, 0.8605, 0.3593], ["Sn", 0.3881, 0.6243, 0.3564], ["Ge", 0.6366, 0.3614, 0.3586], ["Sn", 0.8817, 0.1379, 0.3578], ["Ge", 0.6384, 0.8896, 0.3564], ["Sn", 0.8852, 0.6171, 0.3588], ["Ge", 0.0123, 0.263, 0.3168], ["Ge", 0.2439, 0.9912, 0.3183], ["Ge", 0.0048, 0.7517, 0.3161], ["Ge", 0.2524, 0.5015, 0.3154], ["Ge", 0.5025, 0.2531, 0.3173], ["Ge", 0.7549, 0.0068, 0.315], ["Ge", 0.5128, 0.7626, 0.3167], ["Ge", 0.744, 0.4938, 0.3169], ["Ge", 0.125, 0.125, 0.277], ["Ge", 0.375, 0.375, 0.277], ["Ge", 0.125, 0.625, 0.277], ["Ge", 0.375, 0.875, 0.277], ["Ge", 0.625, 0.125, 0.277], ["Ge", 0.875, 0.375, 0.277], ["Ge", 0.625, 0.625, 0.277], ["Ge", 0.875, 0.875, 0.277], ["Ge", 0.0041, 0.9959, 0.2389], ["Ge", 0.2459, 0.2541, 0.2389], ["Ge", 0.0041, 0.4959, 0.2389], ["Ge", 0.2459, 0.7541, 0.2389], ["Ge", 0.5041, 0.9959, 0.2389], ["Ge", 0.7459, 0.2541, 0.2389], ["Ge", 0.5041, 0.4959, 0.2389], ["Ge", 0.7459, 0.7541, 0.2389], ["Ge", 0.125, 0.375, 0.1982], ["Sn", 0.375, 0.125, 0.1982], ["Ge", 0.125, 0.875, 0.1982], ["Sn", 0.375, 0.625, 0.1982], ["Ge", 0.625, 0.375, 0.1982], ["Sn", 0.875, 0.125, 0.1982], ["Ge", 0.625, 0.875, 0.1982], ["Sn", 0.875, 0.625, 0.1982], ["Ge", 0.0041, 0.2541, 0.1575], ["Ge", 0.2459, 0.9959, 0.1575], ["Ge", 0.0041, 0.7541, 0.1575], ["Ge", 0.2459, 0.4959, 0.1575], ["Ge", 0.5041, 0.2541, 0.1575], ["Ge", 0.7459, 0.9959, 0.1575], ["Ge", 0.5041, 0.7541, 0.1575], ["Ge", 0.7459, 0.4959, 0.1575], ["Ge", 0.125, 0.125, 0.1194], ["Ge", 0.375, 0.375, 0.1194], ["Ge", 0.125, 0.625, 0.1194], ["Ge", 0.375, 0.875, 0.1194], ["Ge", 0.625, 0.125, 0.1194], ["Ge", 0.875, 0.375, 0.1194], ["Ge", 0.625, 0.625, 0.1194], ["Ge", 0.875, 0.875, 0.1194], ["Ge", 0.0072, 0.9938, 0.0787], ["Ge", 0.2482, 0.2526, 0.0812], ["Ge", 0.9968, 0.5062, 0.0809], ["Ge", 0.25, 0.7519, 0.0826], ["Ge", 0.5032, 0.998, 0.0813], ["Ge", 0.7585, 0.2403, 0.08], ["Ge", 0.5134, 0.4866, 0.0803], ["Ge", 0.7428, 0.757, 0.0786], ["Ge", 0.1236, 0.38, 0.0453], ["Sn", 0.3879, 0.134, 0.0392], ["Ge", 0.1414, 0.8761, 0.0406], ["Sn", 0.3843, 0.6255, 0.0433], ["Ge", 0.6387, 0.3598, 0.0403], ["Sn", 0.8777, 0.11, 0.033], ["Ge", 0.6181, 0.881, 0.0385], ["Sn", 0.8768, 0.6381, 0.0353], ["Ge", 0.9984, 0.279, 0.0026], ["Ge", 0.2785, 0.9841, 0.9996], ["Ge", 0.0463, 0.7429, 0.9974], ["Ge", 0.2369, 0.509, 0.0059], ["Ge", 0.5453, 0.2248, 0.9953], ["Ge", 0.7251, 0.9928, 0.9911], ["Ge", 0.4776, 0.7746, 0.9991], ["Ge", 0.7679, 0.471, 0.0003], ["Ca", 0.5118, 0.7594, 0.4492], ["O", 0.3545, 0.6408, 0.8018], ["Ca", 0.3958, 0.859, 0.6472], ["O", 0.9745, 0.0791, 0.6891], ["Ca", 0.8816, 0.1819, 0.842], ["Ca", 0.1989, 0.111, 0.7876], ["O", 0.1679, 0.4132, 0.8026], ["Ca", 0.1564, 0.1265, 0.6699], ["O", 0.2865, 0.2844, 0.664], ["O", 0.3809, 0.1323, 0.8105], ["Ca", 0.5468, 0.56, 0.5095], ["O", 0.9779, 0.5634, 0.7553], ["O", 0.0167, 0.1846, 0.7971], ["Ca", 0.3212, 0.5186, 0.6692], ["Ca", 0.9795, 0.7855, 0.7641], ["Ca", 0.7768, 0.5883, 0.7525], ["O", 0.3753, 0.0626, 0.5214], ["Ca", 0.9055, 0.8966, 0.6878], ["Ca", 0.6475, 0.1777, 0.5804], ["Ca", 0.4614, 0.7811, 0.9024], ["O", 0.7593, 0.5978, 0.8143], ["O", 0.9705, 0.462, 0.5539], ["Ca", 0.1068, 0.3371, 0.8575], ["Ca", 0.658, 0.8446, 0.743], ["Ca", 0.7173, 0.6856, 0.9323], ["Ca", 0.761, 0.5295, 0.4458], ["O", 0.2841, 0.7064, 0.9009], ["Ca", 0.1965, 0.1186, 0.5007], ["O", 0.4346, 0.3936, 0.5012], ["Ca", 0.2951, 0.3026, 0.7219], ["O", 0.8343, 0.9306, 0.6316], ["O", 0.5604, 0.7718, 0.5069], ["Ca", 0.6384, 0.6259, 0.6765], ["O", 0.3105, 0.496, 0.7358], ["O", 0.7052, 0.2025, 0.8194], ["O", 0.4803, 0.3018, 0.9594], ["O", 0.5506, 0.5521, 0.4389], ["Ca", 0.2867, 0.4609, 0.4722], ["O", 0.148, 0.9387, 0.519], ["Ca", 0.0098, 0.2381, 0.4473], ["Ca", 0.8054, 0.73, 0.6246], ["O", 0.6976, 0.2044, 0.641], ["O", 0.3129, 0.7091, 0.6792], ["O", 0.7183, 0.753, 0.4381], ["O", 0.2127, 0.5914, 0.5114], ["Ca", 0.7266, 0.0015, 0.8032], ["Ca", 0.4997, 0.4999, 0.9508], ["O", 0.3091, 0.7681, 0.4406], ["O", 0.5983, 0.7805, 0.6392], ["O", 0.9892, 0.6528, 0.6377], ["Ca", 0.2799, 0.3198, 0.6061], ["O", 0.0584, 0.4864, 0.8931], ["O", 0.9769, 0.4539, 0.4434], ["Ca", 0.0925, 0.122, 0.9173], ["Ca", 0.2799, 0.2733, 0.9498], ["O", 0.7141, 0.3458, 0.4405], ["O", 0.552, 0.4251, 0.7929], ["Ca", 0.5463, 0.2102, 0.7839], ["O", 0.6002, 0.6752, 0.884], ["O", 0.9761, 0.3128, 0.6283], ["O", 0.3446, 0.8098, 0.588], ["O", 0.2113, 0.2064, 0.5614], ["O", 0.5798, 0.0264, 0.7631], ["Ca", 0.5001, 0.2311, 0.6596], ["Ca", 0.7329, 0.9787, 0.4472], ["Ca", 0.4166, 0.2407, 0.5396], ["O", 0.0582, 0.7927, 0.9527], ["Ca", 0.9845, 0.9409, 0.4876], ["Ca", 0.3892, 0.6903, 0.7357], ["O", 0.0855, 0.951, 0.8887], ["O", 0.0568, 0.7793, 0.7085], ["O", 0.8435, 0.1443, 0.5701], ["O", 0.6166, 0.8279, 0.8052], ["O", 0.7527, 0.4638, 0.7079], ["O", 0.0745, 0.7196, 0.8188], ["Ca", 0.3716, 0.1051, 0.8685], ["Ca", 0.7393, 0.7612, 0.8485], ["O", 0.7732, 0.7445, 0.5656], ["O", 0.8839, 0.8945, 0.4141], ["O", 0.3957, 0.3821, 0.4186], ["Ca", 0.5479, 0.2843, 0.4668], ["Ca", 0.6408, 0.9725, 0.6381], ["O", 0.9661, 0.228, 0.892], ["Ca", 0.1596, 0.5851, 0.7743], ["Ca", 0.807, 0.9445, 0.5678], ["O", 0.8852, 0.3772, 0.9853], ["Ca", 0.9487, 0.5851, 0.8488], ["Ca", 0.9517, 0.614, 0.6953], ["Ca", 0.0434, 0.4903, 0.6094], ["O", 0.0054, 0.1887, 0.5031], ["O", 0.6154, 0.981, 0.5762], ["O", 0.1269, 0.6084, 0.9904], ["Ca", 0.2707, 0.9757, 0.5648], ["O", 0.3687, 0.8695, 0.9785], ["Ca", 0.2582, 0.7473, 0.8419], ["Ca", 0.36, 0.4484, 0.795], ["Ca", 0.0168, 0.5553, 0.5024], ["O", 0.2394, 0.5096, 0.612], ["O", 0.5327, 0.9517, 0.4432], ["O", 0.2318, 0.0483, 0.9588], ["Ca", 0.8076, 0.1662, 0.5088], ["O", 0.3706, 0.8802, 0.748], ["O", 0.8457, 0.9429, 0.85], ["O", 0.8638, 0.7039, 0.8933], ["Ca", 0.7984, 0.546, 0.5618], ["Ca", 0.5578, 0.7738, 0.5746], ["Ca", 0.5594, 0.6374, 0.8051], ["Ca", 0.9147, 0.8778, 0.9106], ["Ca", 0.2181, 0.8761, 0.9224], ["Ca", 0.0259, 0.9124, 0.8331], ["O", 0.4792, 0.2559, 0.7261], ["Ca", 0.5468, 0.9869, 0.5152], ["O", 0.2112, 0.2772, 0.4471], ["O", 0.5075, 0.4736, 0.6682], ["O", 0.7343, 0.5264, 0.6209], ["O", 0.4838, 0.0321, 0.6665], ["Ca", 0.1813, 0.7691, 0.4899], ["O", 0.0795, 0.2709, 0.9624], ["O", 0.9811, 0.7432, 0.4912], ["Ca", 0.9897, 0.3737, 0.781], ["O", 0.2254, 0.1206, 0.7288], ["O", 0.5806, 0.649, 0.7408], ["Ca", 0.1601, 0.5959, 0.9275], ["O", 0.5276, 0.7015, 0.9602], ["O", 0.477, 0.2866, 0.5967], ["O", 0.6089, 0.1862, 0.5165], ["O", 0.4987, 0.5873, 0.5663], ["O", 0.8301, 0.1482, 0.4442], ["Ca", 0.4344, 0.055, 0.7231], ["O", 0.7434, 0.5553, 0.5034], ["Ca", 0.8821, 0.1333, 0.6342], ["Ca", 0.3089, 0.6253, 0.5674], ["Ca", 0.794, 0.3742, 0.6545], ["O", 0.6139, 0.1424, 0.4174], ["Ca", 0.5489, 0.468, 0.6089], ["Ca", 0.0105, 0.2611, 0.5611], ["O", 0.1526, 0.6033, 0.4218], ["Ca", 0.1498, 0.7637, 0.6499], ["O", 0.9063, 0.3902, 0.8339], ["O", 0.2936, 0.4705, 0.9623], ["O", 0.067, 0.0366, 0.437], ["O", 0.63, 0.1098, 0.9755], ["Ca", 0.5604, 0.4344, 0.7267], ["Ca", 0.7725, 0.7532, 0.5033], ["Ca", 0.451, 0.9323, 0.8006], ["O", 0.3699, 0.912, 0.8643], ["O", 0.8396, 0.9257, 0.756], ["O", 0.0955, 0.946, 0.776], ["O", 0.2422, 0.2238, 0.8929], ["Ca", 0.9665, 0.0723, 0.7492], ["O", 0.7647, 0.9016, 0.9554], ["O", 0.7921, 0.962, 0.5036], ["Ca", 0.9361, 0.3787, 0.9231], ["Ca", 0.7144, 0.405, 0.8268], ["Ca", 0.1994, 0.9118, 0.7212], ["O", 0.7972, 0.7289, 0.704], ["O", 0.2109, 0.9461, 0.6578], ["O", 0.6998, 0.5038, 0.9586]]}, "structure_after_r2scan": {"lattice_angstrom": [[11.592, 0.0, 0.0], [0.0, 11.592, 0.0], [0.0, 0.0, 36.797]], "sites_fractional": [["Ge", 0.9956, 0.9747, 0.3963], ["Ge", 0.2647, 0.2785, 0.3996], ["Ge", 0.0261, 0.5049, 0.4004], ["Ge", 0.2335, 0.7117, 0.3988], ["Ge", 0.5213, 0.0089, 0.3964], ["Ge", 0.7411, 0.2146, 0.4098], ["Ge", 0.4965, 0.4693, 0.3956], ["Ge", 0.7733, 0.7737, 0.3937], ["Ge", 0.1333, 0.3799, 0.3564], ["Sn", 0.3648, 0.119, 0.3591], ["Ge", 0.1233, 0.855, 0.3584], ["Sn", 0.3847, 0.6189, 0.3555], ["Ge", 0.6343, 0.3513, 0.3572], ["Sn", 0.8819, 0.1314, 0.3582], ["Ge", 0.6354, 0.883, 0.354], ["Sn", 0.8786, 0.6126, 0.3568], ["Ge", 0.0087, 0.2593, 0.3158], ["Ge", 0.239, 0.9872, 0.3171], ["Ge", 0.0012, 0.7485, 0.3151], ["Ge", 0.2489, 0.4992, 0.3142], ["Ge", 0.4988, 0.2504, 0.316], ["Ge", 0.7535, 0.0043, 0.3145], ["Ge", 0.5081, 0.7581, 0.3154], ["Ge", 0.7373, 0.4879, 0.3159], ["Ge", 0.125, 0.125, 0.277], ["Ge", 0.375, 0.375, 0.277], ["Ge", 0.125, 0.625, 0.277], ["Ge", 0.375, 0.875, 0.277], ["Ge", 0.625, 0.125, 0.277], ["Ge", 0.875, 0.375, 0.277], ["Ge", 0.625, 0.625, 0.277], ["Ge", 0.875, 0.875, 0.277], ["Ge", 0.0041, 0.9959, 0.2389], ["Ge", 0.2459, 0.2541, 0.2389], ["Ge", 0.0041, 0.4959, 0.2389], ["Ge", 0.2459, 0.7541, 0.2389], ["Ge", 0.5041, 0.9959, 0.2389], ["Ge", 0.7459, 0.2541, 0.2389], ["Ge", 0.5041, 0.4959, 0.2389], ["Ge", 0.7459, 0.7541, 0.2389], ["Ge", 0.125, 0.375, 0.1982], ["Sn", 0.375, 0.125, 0.1982], ["Ge", 0.125, 0.875, 0.1982], ["Sn", 0.375, 0.625, 0.1982], ["Ge", 0.625, 0.375, 0.1982], ["Sn", 0.875, 0.125, 0.1982], ["Ge", 0.625, 0.875, 0.1982], ["Sn", 0.875, 0.625, 0.1982], ["Ge", 0.0041, 0.2541, 0.1575], ["Ge", 0.2459, 0.9959, 0.1575], ["Ge", 0.0041, 0.7541, 0.1575], ["Ge", 0.2459, 0.4959, 0.1575], ["Ge", 0.5041, 0.2541, 0.1575], ["Ge", 0.7459, 0.9959, 0.1575], ["Ge", 0.5041, 0.7541, 0.1575], ["Ge", 0.7459, 0.4959, 0.1575], ["Ge", 0.125, 0.125, 0.1194], ["Ge", 0.375, 0.375, 0.1194], ["Ge", 0.125, 0.625, 0.1194], ["Ge", 0.375, 0.875, 0.1194], ["Ge", 0.625, 0.125, 0.1194], ["Ge", 0.875, 0.375, 0.1194], ["Ge", 0.625, 0.625, 0.1194], ["Ge", 0.875, 0.875, 0.1194], ["Ge", 0.006, 0.9942, 0.0788], ["Ge", 0.2461, 0.2539, 0.0808], ["Ge", 0.9954, 0.5068, 0.0818], ["Ge", 0.2487, 0.7515, 0.0828], ["Ge", 0.5002, 0.001, 0.0812], ["Ge", 0.757, 0.2403, 0.08], ["Ge", 0.5138, 0.4866, 0.0804], ["Ge", 0.7414, 0.7565, 0.079], ["Ge", 0.1188, 0.3822, 0.0459], ["Sn", 0.3814, 0.1325, 0.0372], ["Ge", 0.1367, 0.8727, 0.0406], ["Sn", 0.3792, 0.6204, 0.0437], ["Ge", 0.6378, 0.3589, 0.0397], ["Sn", 0.8758, 0.1107, 0.0326], ["Ge", 0.6154, 0.8812, 0.0398], ["Sn", 0.8706, 0.6315, 0.0353], ["Ge", 0.9982, 0.279, 0.0027], ["Ge", 0.2747, 0.9755, 0.9984], ["Ge", 0.0342, 0.7407, 0.9988], ["Ge", 0.2308, 0.5091, 0.0056], ["Ge", 0.54, 0.2294, 0.9943], ["Ge", 0.7174, 0.9943, 0.992], ["Ge", 0.475, 0.7706, 0.0021], ["Ge", 0.7715, 0.4615, 0.998], ["Ca", 0.4982, 0.746, 0.4471], ["O", 0.3176, 0.6164, 0.8011], ["Ca", 0.3658, 0.8324, 0.6467], ["O", 0.9472, 0.0534, 0.6904], ["Ca", 0.8487, 0.1586, 0.846], ["Ca", 0.1588, 0.0989, 0.7852], ["O", 0.1249, 0.407, 0.8081], ["Ca", 0.1295, 0.0986, 0.6696], ["O", 0.2626, 0.2549, 0.662], ["O", 0.3345, 0.0987, 0.8118], ["Ca", 0.5274, 0.5428, 0.5077], ["O", 0.937, 0.5484, 0.76], ["O", 0.979, 0.1734, 0.7979], ["Ca", 0.2916, 0.4889, 0.6682], ["Ca", 0.9425, 0.769, 0.7661], ["Ca", 0.7398, 0.5688, 0.7538], ["O", 0.3591, 0.0447, 0.5201], ["Ca", 0.8729, 0.8723, 0.6896], ["Ca", 0.6285, 0.1565, 0.5803], ["Ca", 0.4332, 0.7608, 0.9068], ["O", 0.7136, 0.5704, 0.8157], ["O", 0.9481, 0.4422, 0.5542], ["Ca", 0.0755, 0.3223, 0.8623], ["Ca", 0.6209, 0.8236, 0.7441], ["Ca", 0.7133, 0.6877, 0.9385], ["Ca", 0.7479, 0.5184, 0.4444], ["O", 0.2575, 0.6841, 0.9049], ["Ca", 0.1768, 0.0988, 0.5011], ["O", 0.4208, 0.3727, 0.4973], ["Ca", 0.2691, 0.2764, 0.7197], ["O", 0.8078, 0.9062, 0.6322], ["O", 0.5443, 0.7545, 0.5046], ["Ca", 0.6048, 0.6038, 0.6772], ["O", 0.2686, 0.4687, 0.7357], ["O", 0.6753, 0.1809, 0.8182], ["O", 0.4836, 0.3056, 0.9573], ["O", 0.5392, 0.5404, 0.4363], ["Ca", 0.2725, 0.4428, 0.4694], ["O", 0.1312, 0.9174, 0.5176], ["Ca", 0.9955, 0.2242, 0.4473], ["Ca", 0.7778, 0.7046, 0.6253], ["O", 0.6723, 0.1805, 0.6407], ["O", 0.2863, 0.6777, 0.677], ["O", 0.707, 0.74, 0.4356], ["O", 0.1958, 0.5696, 0.5092], ["Ca", 0.6937, 0.9777, 0.8053], ["Ca", 0.5082, 0.5054, 0.9424], ["O", 0.2956, 0.7569, 0.4394], ["O", 0.5708, 0.755, 0.638], ["O", 0.9585, 0.6238, 0.6408], ["Ca", 0.2593, 0.2929, 0.6043], ["O", 0.0197, 0.4764, 0.8946], ["O", 0.965, 0.4439, 0.4401], ["Ca", 0.0708, 0.1169, 0.9234], ["Ca", 0.2823, 0.2633, 0.9488], ["O", 0.702, 0.3352, 0.4361], ["O", 0.5102, 0.3988, 0.793], ["Ca", 0.506, 0.1823, 0.7863], ["O", 0.5689, 0.6322, 0.8952], ["O", 0.9462, 0.2899, 0.6284], ["O", 0.3299, 0.7896, 0.5854], ["O", 0.189, 0.1807, 0.5603], ["O", 0.544, 0.0009, 0.7656], ["Ca", 0.4747, 0.2042, 0.659], ["Ca", 0.7192, 0.9638, 0.4461], ["Ca", 0.4023, 0.2228, 0.5372], ["O", 0.0209, 0.795, 0.9548], ["Ca", 0.9679, 0.9188, 0.4867], ["Ca", 0.351, 0.6633, 0.7344], ["O", 0.0867, 0.9539, 0.8863], ["O", 0.0261, 0.753, 0.7114], ["O", 0.8252, 0.1193, 0.5702], ["O", 0.5835, 0.7989, 0.807], ["O", 0.726, 0.4429, 0.7087], ["O", 0.0448, 0.7073, 0.8205], ["Ca", 0.2861, 0.0561, 0.8678], ["Ca", 0.688, 0.7208, 0.8521], ["O", 0.7524, 0.7218, 0.5654], ["O", 0.8717, 0.8853, 0.4117], ["O", 0.3832, 0.3732, 0.4147], ["Ca", 0.5403, 0.2663, 0.4647], ["Ca", 0.6137, 0.9465, 0.6376], ["O", 0.9346, 0.2103, 0.8973], ["Ca", 0.1225, 0.571, 0.7756], ["Ca", 0.7871, 0.9213, 0.5686], ["O", 0.8896, 0.3727, 0.981], ["Ca", 0.9204, 0.5754, 0.8505], ["Ca", 0.9156, 0.5882, 0.6983], ["Ca", 0.0175, 0.4664, 0.6108], ["O", 0.9889, 0.1747, 0.5029], ["O", 0.5962, 0.96, 0.5752], ["O", 0.1265, 0.6157, 0.9894], ["Ca", 0.2541, 0.9548, 0.5633], ["O", 0.3675, 0.8612, 0.9795], ["Ca", 0.2306, 0.7171, 0.8451], ["Ca", 0.3165, 0.424, 0.795], ["Ca", 0.9989, 0.5358, 0.5031], ["O", 0.2149, 0.4823, 0.6104], ["O", 0.5217, 0.9378, 0.4386], ["O", 0.2244, 0.0259, 0.9563], ["Ca", 0.7935, 0.1419, 0.5093], ["O", 0.3398, 0.8522, 0.7467], ["O", 0.8279, 0.9493, 0.8509], ["O", 0.8325, 0.7071, 0.8919], ["Ca", 0.7738, 0.5236, 0.5615], ["Ca", 0.5336, 0.7513, 0.574], ["Ca", 0.518, 0.6085, 0.8012], ["Ca", 0.8864, 0.8839, 0.908], ["Ca", 0.1844, 0.8523, 0.926], ["Ca", 0.0047, 0.9006, 0.8334], ["O", 0.4512, 0.2275, 0.7262], ["Ca", 0.5305, 0.9677, 0.515], ["O", 0.1946, 0.2681, 0.4421], ["O", 0.4796, 0.445, 0.6684], ["O", 0.7057, 0.5039, 0.6202], ["O", 0.4573, 0.0053, 0.6659], ["Ca", 0.1656, 0.7485, 0.4884], ["O", 0.0956, 0.2513, 0.9684], ["O", 0.9643, 0.7232, 0.49], ["Ca", 0.9484, 0.3622, 0.7877], ["O", 0.2024, 0.0965, 0.7275], ["O", 0.544, 0.6232, 0.7399], ["Ca", 0.1409, 0.561, 0.9293], ["O", 0.5281, 0.6979, 0.9639], ["O", 0.457, 0.2645, 0.595], ["O", 0.5947, 0.1677, 0.5149], ["O", 0.4754, 0.5643, 0.5642], ["O", 0.8149, 0.1339, 0.4448], ["Ca", 0.4045, 0.028, 0.7228], ["O", 0.7246, 0.5373, 0.5021], ["Ca", 0.8565, 0.1099, 0.6354], ["Ca", 0.2854, 0.6035, 0.567], ["Ca", 0.7652, 0.3536, 0.6546], ["O", 0.6058, 0.1314, 0.4135], ["Ca", 0.5211, 0.4472, 0.6086], ["Ca", 0.9897, 0.2396, 0.5619], ["O", 0.1406, 0.5971, 0.4177], ["Ca", 0.1163, 0.7364, 0.6545], ["O", 0.8631, 0.3744, 0.8429], ["O", 0.2822, 0.4597, 0.963], ["O", 0.053, 0.0217, 0.4375], ["O", 0.6264, 0.1127, 0.9765], ["Ca", 0.5337, 0.4044, 0.727], ["Ca", 0.7537, 0.735, 0.5034], ["Ca", 0.415, 0.9043, 0.8013], ["O", 0.3479, 0.8725, 0.8631], ["O", 0.8011, 0.9055, 0.7561], ["O", 0.0561, 0.9344, 0.7753], ["O", 0.2138, 0.2164, 0.8947], ["Ca", 0.9204, 0.058, 0.7503], ["O", 0.7505, 0.9033, 0.9555], ["O", 0.7757, 0.9415, 0.5027], ["Ca", 0.8716, 0.3757, 0.9144], ["Ca", 0.6734, 0.3789, 0.8279], ["Ca", 0.1649, 0.8935, 0.7233], ["O", 0.7628, 0.707, 0.7047], ["O", 0.1822, 0.9169, 0.6592], ["O", 0.7076, 0.4942, 0.9555]]}, "definitions": "The barrier for holes is the channel's valence edge less the insulator's, and that for electrons is the insulator's conduction edge less the channel's. By our own rule, the glass's valence edge passes over one filled level for every 20 anions, which in oxides usually puts it 0.2 to 0.7 eV under the highest, and with nitrogen can put it further. Its conduction edge passes over up to as many empty levels that are spread over fewer than ten atoms.", "notes_on_the_results": {"caveats": ["The channel has next to no gap in this calculation, and any that the real one has would lower the barrier for electrons."]}, "run_times": ["r²SCAN and HSE06 on the channel's crystal in our DFT code (8 atoms): 55 s on 16 vCPUs (Intel Xeon).", "melt, quench and vibrations of the glass with PET-MAD, 6 runs (112 atoms): 1,870 to 2,284 s each on 4 vCPUs (AMD EPYC).", "r²SCAN relaxation of the glass in our DFT code, 6 runs (112 atoms): 133 to 741 s each on 16 vCPUs (AMD EPYC).", "levels of the glass in our DFT code, once with HSE06 and twice with dielectric-dependent PBE0, 6 runs (112 atoms): 326 to 710 s each on 16 vCPUs (AMD EPYC, Intel Xeon).", "melt and quench of the insulator on the channel with PET-MAD, 10 runs (246 atoms): 545 to 1,085 s each on 16 vCPUs (AMD EPYC, Intel Xeon).", "r²SCAN relaxation of the stack in our DFT code, 10 runs (246 atoms): 425 to 986 s each on 16 vCPUs (AMD EPYC, Intel Xeon)."]}